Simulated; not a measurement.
{"what": "Modifying a surface, as before an etch: added S, on bare HfN(100)", "coverage": "4 S atoms in the cell, which is 4.9 per nm², or 1/2 for each (1×1) cell of the unreconstructed face", "series": "The coverage changes, through 1, 2, 4, 6, 8, 12 and 16 in the cell.", "method": "Plane-wave PAW DFT in our DFT code, with a smooth cutoff centred on 570 eV, a shifted 4×4 mesh, a dipole correction, and Gaussian smearing of 0.2 eV, extrapolated to zero. Slabs and gases were relaxed in r²SCAN+rVV10. RPBE and rev-vdW-DF2 are single points on the r²SCAN+rVV10 structures and lattice, and of those only rev-vdW-DF2 has dispersion. The cell keeps the untreated lattice, so a modified layer can be strained. Energies have no zero-point, thermal or spin–orbit terms, and none is a barrier. Each slab's energy had a search for lower electronic states, spin-polarised ones included. Each gas is the lowest of a few shapes, in each functional's own lowest spin, which needn't be the measured ground state.", "starting_surface": "Hf₃₂N₃₂, over 81.5 Å². The slab was cut from the bulk crystal, with 4 atomic layers. The lowest 2 are held at the bulk's places.", "search": "Basin hopping with short anneals, on the learned potentials PET-MAD-XS and PET-MAD-S (1.6), which have no spin, tried 6,533 structures, with the added atoms on the surface, in its bonds and beneath it. From the lowest, 200 more were tried on another learned potential. The lowest structures on like materials and with other added elements were also tried here, first on a learned potential. The surface's own atoms could move, but none was added or lost. A structure didn't count if a molecule had come off, if two like added atoms had bonded, if one lay among the held atoms, or if it stood over 6 Å above the starting top. DFT calculated 19 of them and relaxed 9, with PET-MAD-S choosing the optimiser's steps. DFT ranked them without spin, apart from the few that had a search for lower states, and then tried 16 of the others again with spin. The lowest in this cell needn't be the real surface's form, nor one that it can reach.", "known_errors": "This surface's values haven't been checked against measurements. On elemental metals, r²SCAN+rVV10 overbound 14 measured adatoms by a mean 12% of their bonds (0.41 eV), and RPBE erred by 5%. Against nine measured enthalpies of reactions among main-group gases, the bare electronic energies were off by a mean 2% (0.16 eV) in r²SCAN+rVV10, 8% in RPBE, 5% in rev-vdW-DF2 and 2% in HSE06. Against four of tungsten's fluorides, which also lack spin–orbit coupling, r²SCAN+rVV10 overbound by a mean 7% (0.9 eV). Removal energies haven't been checked against measurements, and aren't etch rates. They can jump by several eV between coverages, with how well the hole heals. Of about 1,600 whose remaining atoms another calculation also reached, a fifth were over 10% lower with the rest in its lowest known form. RPBE's removal energies can be far below the others'. In one test each on Si, TiN and HfO₂, relaxing the slabs in RPBE at its own volume raised them by 1, 5 and 19% (up to 0.65 eV), which closed under a fifth of that difference. A second search, twice as hard and from another seed, ended over 0.05 eV a cell above or below the first in 3 of 78 plain overlayers, and in 33 of 76 rebuilt layers. Those 33 differed by a median 3% of the mean reaction energy (0.04 eV), and four by over 10%. On the same structures and one k-point, VASP differed from our DFT code by a mean 0.7% in both 173 reaction energies (0.01 eV) and 100 removal energies (0.03 eV). Lower structures can still have been missed. A rebuilt layer's shift of levels depends on the structure that its search ended in, which all the methods share. In 76 such layers a second search moved it by a mean 22% (0.24 eV) in r²SCAN+rVV10, and by up to 2 eV, with a change of sign. It moved 78 plain overlayers' shifts by a mean 4%, and seven of those by 0.05 to 0.5 eV.", "doubts": ["Some of these results are doubtful; see the notes after them."], "lowest_structure_in_r²SCAN+rVV10": "Back bonds broken in the cell: 6. Added atoms that lie beneath a neighbour: 0. Atoms other than H, N, O, S and halogens that lie over 1.2 Å from the starting places that they best match: 2 Hf (up to 2.0 Å; 1 lifted by over 1.5 Å, and at most 1.7).", "reaction_energies_eV (negative is downhill)": [{"reaction": "1/2 S₂(g) → S(surface)", "mean_from_the_starting_surface": {"r²SCAN+rVV10": -2.99, "RPBE": -2.34, "rev-vdW-DF2": -2.57}, "methods_on_its_sign": "they agree", "mean_from_2_to_4_in_the_cell": {"r²SCAN+rVV10": -3.0, "RPBE": -2.34, "rev-vdW-DF2": -2.56}}, {"reaction": "S(g) → S(surface)", "mean_from_the_starting_surface": {"r²SCAN+rVV10": -5.41, "RPBE": -4.68, "rev-vdW-DF2": -5.03}, "methods_on_its_sign": "they agree"}, {"reaction": "H₂S(g) → S(surface) + H₂(g)", "mean_from_the_starting_surface": {"r²SCAN+rVV10": -2.17, "RPBE": -1.57, "rev-vdW-DF2": -1.8}, "methods_on_its_sign": "they agree"}], "taking_off_an_atom": {"about": "The energy to take one atom of the surface into the gas, alone or with ligands from within 5 Å. PET-MAD-S ranked up to 12 unlike atoms that have enough within that reach, mostly with only their own and the nearest others, and DFT relaxed what the easiest of those left behind. That had no further search, so each value is an upper bound on its reaction's energy in this cell. A lone atom was taken from a modified site. Bonds and moves are net changes, since a like atom can drop into the hole. Only these products were tried.", "from_this_surface": [{"leaves_as": "Hf(g)", "its_unpaired_electrons_in_r²SCAN+rVV10": 2, "energy_eV": {"r²SCAN+rVV10": 8.63, "RPBE": 7.39, "rev-vdW-DF2": 8.66}, "methods_on_the_sign": "they agree", "bonds_cut": {"Hf–N": 5, "Hf–S": 1}, "net_bonds_gained_by_the_rest": {"Hf–S": 1}, "atoms_tried": 5, "largest_move_of_the_rest_Å": 1.49, "doubts": ["Some of these results are doubtful; see the notes after them."], "notes_on_the_results": {"doubts": ["It's magnetic in r²SCAN+rVV10 (1.2 μB over all atoms) but hardly or not at all in RPBE, so that may be r²SCAN's known excess of magnetism."]}}], "from_the_starting_surface": [{"leaves_as": "Hf(g)", "its_unpaired_electrons_in_r²SCAN+rVV10": 2, "energy_eV": {"r²SCAN+rVV10": 8.68, "RPBE": 7.59, "rev-vdW-DF2": 8.72}, "methods_on_the_sign": "they agree", "bonds_cut": {"Hf–N": 5}, "atoms_tried": 1, "largest_move_of_the_rest_Å": 0.16}]}, "the_modified_layer": {"about": "All in r²SCAN+rVV10, as means over each group. For the surface's own atoms, two numbers are the values before and after the modification. Bonds are judged by distance. A back bond joins two of the starting surface's atoms, other than H and terminal groups, and counts as broken once it's 25% longer or another atom has gone into it. ICOHP (more negative for a stronger covalent bond, and not a bond energy) and the bond order ICOBI come from our DFT code's own, still provisional projection, and compare only between bonds of the same elements. Bader's charges are left out where their basins are in doubt. Löwdin's depend on the projection, and show only trends.", "added_atoms": [{"atoms": "2 S, bonded to 2 Hf", "height_over_those_Å": 1.61, "Bader_charge_e": -1.08, "Löwdin_charge_e": -0.41, "S–Hf": {"length_Å": 2.479, "range_Å": [2.33, 2.66], "ICOHP_eV": -4.97, "ICOBI": 0.96}}, {"atoms": "2 S, bonded to 3 Hf", "height_over_those_Å": 1.46, "Bader_charge_e": -1.18, "Löwdin_charge_e": -0.44, "S–Hf": {"length_Å": 2.593, "range_Å": [2.5, 2.69], "ICOHP_eV": -3.73, "ICOBI": 0.65}}], "lowest_and_highest_added_atom_over_the_starting_top_Å": [2.02, 2.49], "mean_distance_to_the_nearest_like_added_atom_Å": {"S": 3.8}, "the_surface's_atoms": [{"atoms": "4 Hf, bonded to 1 S of the added atoms", "rise_Å": 0.21, "Bader_charge_e": [2.04, 2.28], "change_of_Löwdin_charge_e": 0.18, "back_bonds_an_atom": {"before": 5.0, "kept": 5.0}, "kept_back_bonds": {"to": "N", "length_Å": [2.238, 2.272], "ICOHP_eV": [-4.08, -3.89], "ICOBI": [0.586, 0.551]}}, {"atoms": "1 Hf, bonded to 3 S of the added atoms", "rise_Å": 1.22, "Bader_charge_e": [2.04, 2.25], "change_of_Löwdin_charge_e": 0.16, "back_bonds_an_atom": {"before": 5.0, "kept": 2.0, "broken": 3.0}, "kept_back_bonds": {"to": "N", "length_Å": [2.263, 2.1], "ICOHP_eV": [-3.99, -5.45], "ICOBI": [0.563, 0.778]}}, {"atoms": "1 lifted Hf, bonded to 3 S of the added atoms", "rise_Å": 1.65, "Bader_charge_e": [2.04, 2.13], "change_of_Löwdin_charge_e": 0.0, "back_bonds_an_atom": {"before": 5.0, "kept": 2.0, "broken": 3.0}, "kept_back_bonds": {"to": "N", "length_Å": [2.264, 2.255], "ICOHP_eV": [-3.98, -3.85], "ICOBI": [0.562, 0.566]}}], "broken_back_bonds_in_the_cell": 6, "the_cell's_net_and_summed_absolute_moments_μB": {"after": [0.94, 0.9], "note": "0.9 of that last sum lies on the held atoms at the slab's back, and not in the modified layer."}}, "levels_eV": {"work_function_before_and_after": {"r²SCAN+rVV10": [2.45, 5.03], "RPBE": [2.22, 4.87], "rev-vdW-DF2": [2.84, 5.2]}, "its_change": {"r²SCAN+rVV10": 2.58, "RPBE": 2.65, "rev-vdW-DF2": 2.36}}, "other_structures": {"others_that_r²SCAN+rVV10_relaxed_to_within_0.01_to_0.2_eV_a_cell": 5, "some_with_other_sites_or_bonds (which needn't be the next lowest)": [{"r²SCAN+rVV10_energy_above_this_one_eV_a_cell": 0.08, "added_atoms": "3 S bonded to 3 Hf; 1 S bonded to 2 Hf. Broken bonds of the surface's own: 12."}, {"r²SCAN+rVV10_energy_above_this_one_eV_a_cell": 0.12, "added_atoms": "4 S bonded to 3 Hf. Broken bonds of the surface's own: 12."}, {"r²SCAN+rVV10_energy_above_this_one_eV_a_cell": 1.07, "added_atoms": "4 S bonded to 2 Hf. Broken bonds of the surface's own: 0."}]}, "structure": {"about": "Relaxed in r²SCAN+rVV10, in Cartesian Å, and without its 32 deepest atoms.", "cell": [[9.03, 0.0, 0.0], [0.0, 9.03, 0.0], [0.0, 0.0, 26.0]], "added": ["S 8.96 8.96 11.33", "S 1.30 3.77 11.19", "S 3.76 1.30 11.19", "S 5.19 5.19 10.87"], "others": ["Hf 1.42 1.42 10.34", "Hf 3.66 3.66 9.91", "Hf 0.20 4.39 8.93", "Hf 4.39 0.20 8.93", "Hf 6.47 6.47 8.92", "Hf 8.77 8.77 8.79", "N 6.64 9.01 8.77", "N 9.01 6.63 8.77", "N 8.99 2.12 8.76", "N 2.12 8.99 8.76", "Hf 2.33 6.79 8.72", "Hf 6.79 2.33 8.72", "N 4.43 7.09 8.65", "N 7.09 4.43 8.65", "N 2.35 4.68 8.62", "N 4.68 2.35 8.62", "N 6.73 6.73 6.68", "N 2.24 6.80 6.62", "N 6.80 2.24 6.62", "N 0.07 4.46 6.60", "N 4.46 0.07 6.60", "N 8.98 8.98 6.58", "Hf 0.07 2.23 6.54", "Hf 2.23 0.07 6.54", "Hf 2.33 4.48 6.52", "Hf 4.48 2.33 6.52", "Hf 4.51 6.77 6.51", "Hf 6.77 4.51 6.51", "Hf 6.71 8.98 6.51", "Hf 8.98 6.71 6.51", "N 2.27 2.27 6.49", "N 4.55 4.55 6.46"]}, "notes_on_the_results": {"doubts": ["It's magnetic in r²SCAN+rVV10 (0.9 μB over all atoms) but hardly or not at all in RPBE, so that may be r²SCAN's known excess of magnetism."]}, "run_times": ["r²SCAN+rVV10 relaxation of the starting surface in our DFT code, with other functionals' single points (64 atoms): 7,246 s on 16 vCPUs (Intel Xeon).", "r²SCAN+rVV10 relaxations of a gas in our DFT code, with other functionals' single points, 5 runs (1 to 3 atoms): 29 to 1,340 s each on 8 vCPUs (AMD EPYC, Intel Xeon).", "relaxations with the treatment undone, on the learned potential PET-MAD-S (1.6): 20 s on 32 vCPUs (AMD EPYC 9755).", "r²SCAN+rVV10 relaxations of the surfaces that products leave behind, in our DFT code, with other functionals' single points, 2 runs (63 to 67 atoms): 1,274 to 4,435 s each on 32 vCPUs (AMD EPYC, Intel Xeon 6975P-C).", "basin hopping on the learned potentials PET-MAD-XS and PET-MAD-S (1.6), 2 runs (68 atoms): 517 to 797 s each on 16 vCPUs (AMD EPYC).", "random changes to structures, with no calculation: 10 s on 4 vCPUs (Intel Xeon).", "relaxations with a learned potential, and not DFT, 2 runs (68 atoms): 2 to 16 s each on one shared H100.", "r²SCAN+rVV10 relaxations of a coverage's candidates in our DFT code, with other functionals' single points, 2 runs (68 atoms): 9,333 to 10,121 s each on 32 vCPUs (AMD EPYC, AMD EPYC 9755)."]}